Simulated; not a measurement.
{"formula": "YbCoC2", "space_group": "Amm2", "property": "phonon-limited electrical resistivity", "method": {"name": "An attempt at harmonic phonons and their coupling to the electrons by linear response in r²SCAN, without spin–orbit coupling, and then at the Boltzmann equation, whose result our own script scales to the converged plasma energy", "program": "dft", "known_error": "In our tests it gave 0.35 to 1.6 times the measured resistivities of 37 compounds, and typically 0.85 times, but no crystal in those tests has f electrons among its bands."}, "notes": ["The remaining notes are on the crystal's structure and ground state.", "r²SCAN binds trivalent Yb too weakly, by about 0.6 eV for each Yb atom beyond its usual error, and divalent YbCl₂ by 0.4, in our tests against measurement. It also puts Yb's filled 4f levels too high, which narrows the gap of a compound of divalent Yb or closes it.", "r²SCAN can give a metal moments that are too large, or that the real one lacks, and can choose the wrong order."], "structure": {"cell": {"a": 3.562, "b": 4.468, "c": 5.877}, "sites": [["Yb", "2a", 0, 0, 0], ["Co", "2b", 0.5, 0, 0.387], ["C", "4e", 0.5, 0.1539, 0.6978]], "relaxed_in": "r²SCAN", "starting_structure": "a calculated one from the Materials Project"}, "values": {"resistivity_300K_microohm_cm": null}, "ground_state": {"method": "r²SCAN", "program": "dft", "energy_above_hull_meV_per_atom": 0, "magnetic_order": "ferromagnetic"}, "notes_on_the_results": {"notes": ["No value is given. The ground state has moments, which a run in PBEsol didn't keep, and this calculation is of the crystal without them.", "The run for the linear response has 2.5 times as many states at the Fermi level as the ground state's, so its coupling could be that of another state. Relaxed again, its volume is 0.3% larger. The run's numbers follow all the same. They may be far off.", "The DFT code relaxed the crystal again in r²SCAN, where its volume is 0.3% larger. Linear response gave its harmonic phonons and their coupling to the electrons, on a mesh that stands for a supercell 11 Å wide. The electrons' smearing of 0.4 eV, with which the phonons were calculated, can hide a weak charge-density wave. For the sums over the Fermi surface, the phonons and their coupling were interpolated onto a much denser mesh.", "By the Boltzmann equation, phonons give a perfect crystal 33.7 μΩ cm at 300 K, as the inverse of its mean conductivity. It is 58.1 along a, 61.2 along b and 18.0 along c.", "Carriers, in r²SCAN: a plasma energy of 2.46 eV, 1.12 states per eV per atom at the Fermi level, and a root mean square speed of 0.16 × 10⁶ m/s. The plasma energy is a root mean square over directions. It is 1.91 along a, 2.00 along b and 3.24 along c.", "Scattering: λ = 0.24, and λ_tr = 0.24 with each collision counted by how much it turns the current. Half of λ_tr comes from phonons under 33.7 meV. The lifetime, by Drude's formula, is 23.9 fs.", "In μΩ cm, the resistivity is 1207 λ_tr over the square of the plasma energy in eV, times 0.79 for how fully 300 K excites the phonons, and times 0.90 for the rest: the current favours the states that scatter least, and the bands change within kT of the Fermi level. With only the temperature and the phonons' excitation changed, as in Ziman's formula, it rises by 0.458% per K at 300 K, and falls to 2.90 μΩ cm at 77 K, where that formula errs high. Half of the resistivity at 77 K comes from phonons under 14.2 meV.", "The mean free path, weighted by the current, is 4.43 nm. A square wire 8 nm wide along c, the best of three directions at right angles, would have 24.4 μΩ cm, if its walls scatter every electron diffusely. Wires in other directions may differ: in our two tests on cubic metals, they gave up to 7% more in NiAl, and about twice as much in ReO₃.", "By Drude's formula, the resistivity is scaled from the plasma energy on the Fermi surface's mesh to the converged one. The mean free path isn't scaled, and its change with the mesh isn't given. With an eighth of the points on the mesh for the Fermi surface, the resistivity comes out 1% lower, and the wire's differs by under 1%. The full mesh's density of states is within 3% of the converged one. The phonons' own mesh wasn't refined. At q = (0, 0, 1), q = (0, 0.5, 0.5), q = (0.5, 0, 1) and q = (0.5, 0.5, 0.5) in the reciprocal axes of the cell that is given, where a distortion would double the primitive cell, the phonons are merely interpolated, so an instability there could be missed.", "Spin fluctuations are left out, and if they are strong here they would add to the resistivity. r²SCAN treats the f electrons of Yb as ordinary band electrons, which is wrong where they are nearly localised. Their repulsion, which is left out, makes them heavier and scatters the carriers, so the real resistivity may be several times higher. Semilocal functionals put Yb's filled 4f levels too high, which makes metals of some of its compounds that are really insulators, and this may be one. Spin–orbit coupling is left out, which may matter with Yb.", "The remaining notes are on the crystal's structure and ground state.", "Spin–orbit coupling takes the ground state's density of states at the Fermi level from 0.44 to 0.57 per eV per atom."]}, "run_times": {"this_property": ["r²SCAN single point (4 atoms, 180 k-points): 7 s on 4 vCPUs (Intel Xeon).", "r²SCAN relaxation (4 atoms, 800 k-points, 6 steps): 18 s on 4 vCPUs (Intel Xeon).", "r²SCAN relaxation (4 atoms, 4,500 k-points, 2 steps): 10 s on 16 vCPUs (AMD EPYC).", "r²SCAN DFPT electron–phonon coupling with its ground state, Boltzmann resistivity and Eliashberg equations (4 atoms, 972 k-points, 36-point q-mesh, 18,432-point fine k- and q-mesh): 41 min on 60 vCPUs (Intel Xeon).", "Together these used 41 vCPU-hours."]}}